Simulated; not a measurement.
{"formula": "LaRhBi3", "space_group": "Pbcm", "property": "relaxed structure and formation energy", "method": {"name": "r²SCAN+rVV10", "program": "dft"}, "notes": ["A learned potential took the relaxation's first steps, and DFT finished it. No distortion of lower symmetry was looked for, except any that an order of spins or orbitals brings, so the crystal may be unstable against one.", "The hull is built from a list of measured and predicted phases of these elements, in the same method. Most of those were relaxed by a learned potential and then loosely by DFT, which in a few left the potential's cell as it was.", "In our tests the cohesive energies of 22 transition metals missed by 0.4 eV per atom on average, and a compound carries its elements' errors in proportion.", "Without spin–orbit coupling, which lowers free atoms of Tl, Pb, Bi and Po, the cohesive energy is too high.", "The states at the Fermi level are averaged over about 0.1 eV.", "A label such as Bi1 counts that element's sites, in the structure's order.", "The formation energy is relative to double hcp La, fcc Rh and rhombohedral Bi.", "Our list of phases has no other structure of this formula, so none was compared."], "values": {"formation_energy_eV_per_atom": -0.631, "energy_above_hull_meV_per_atom": 31, "cohesive_energy_eV_per_atom": 4.17, "band_gap_eV": 0.0, "states_at_fermi_level_per_eV_per_atom": 0.48, "unenhanced_sommerfeld_coefficient_mJ_per_K2_per_mol_of_atoms": 1.13, "density_g_per_cm3": 10.64, "volume_Å3_per_atom": 27.11, "magnetic_order": "none", "formation_energy_with_spin_orbit_eV_per_atom": -0.604, "band_gap_with_spin_orbit_eV": 0.0, "states_at_fermi_level_with_spin_orbit_per_eV_per_atom": 0.43, "dimensions_of_bonding": 3, "is_polar": false, "nearest_neighbours_Å": {"Rh–Bi": 2.76, "Bi–Bi": 3.15, "La–Bi": 3.32}, "neighbours": {"La": "9 Bi at 3.32 to 3.48 Å and 2 Rh at 3.55 Å", "Rh": "6 Bi (2 at 2.76, 2 at 2.81 and 2 at 2.82 Å), 2 Rh at 3.15 Å and 2 La at 3.55 Å", "Bi1": "4 Bi (2 at 3.15 and 2 at 3.23 Å) and 4 La (2 at 3.45 and 2 at 3.48 Å)", "Bi2": "2 Rh at 2.82 Å (68° apart), 4 La (2 at 3.33, 1 at 3.38 and 1 at 3.42 Å) and 1 Bi at 3.39 Å", "Bi3": "4 Rh (2 at 2.76 and 2 at 2.81 Å), 1 La at 3.32 Å and 1 Bi at 3.39 Å"}, "lowest_mixture_of_other_formulas": [{"formula": "RhBi2", "space_group": "P2_1/c", "share_of_atoms": 0.6, "formation_energy_eV_per_atom": -0.232, "structure_is_from": "the Materials Project"}, {"formula": "LaBi", "space_group": "Fm-3m", "share_of_atoms": 0.4, "formation_energy_eV_per_atom": -1.305, "structure_is_from": "the Materials Project"}], "energy_above_that_mixture_meV_per_atom": 31}, "structure": {"cell": {"a": 13.302, "b": 6.465, "c": 6.306}, "sites": [["La", "4d", 0.1975, 0.0025, 0.25], ["Rh", "4c", 0.4038, 0.25, 0], ["Bi", "4c", 0.0011, 0.25, 0], ["Bi", "4d", 0.277, 0.4994, 0.25], ["Bi", "4d", 0.4422, 0.8992, 0.25]], "relaxed_in": "r²SCAN+rVV10", "before_relaxation": {"source": "a calculated one from the Alexandria database", "space_group": "Pbcm", "cell": {"a": 13.314, "b": 6.583, "c": 6.352}, "sites": [["La", "4d", 0.1979, 0.0048, 0.25], ["Rh", "4c", 0.3994, 0.25, 0], ["Bi", "4c", 0.0008, 0.25, 0], ["Bi", "4d", 0.2739, 0.5026, 0.25], ["Bi", "4d", 0.443, 0.8979, 0.25]]}}, "notes_on_the_results": {"notes": ["The values with spin–orbit coupling rest on a further run, with no atom moved. All the others leave it out. In our tests on four compounds of Pb, formation energies lay 0.12 eV per atom below measured enthalpies on average without the coupling, and 0.03 below with it. The coupling's change in the states at the Fermi level is only rough, above all near a band's edge, since its tetrahedra aren't corrected for the bands' curvature.", "The relaxed crystal is itself among the listed phases, one from Alexandria.", "No lower state came from starting with parallel or opposed spins."], "on_the_method": {"known_error": "On compounds with a large volume per atom in our tests, it missed measured formation enthalpies by 0.06 eV per atom and volumes by 1.7% on average. Its competing phases and elements may have used any of our builds. Put on one zero, their energies agreed within 0.13 meV per atom in nine of ten, but about one magnetic run in fifty ended in another state."}}, "run_times": {"relaxation_and_ground_state": ["The learned potential PET-MAD, first guess at the structure, which DFT may not use (20 atoms): 17 s on 4 vCPUs (AMD EPYC).", "r²SCAN+rVV10 single point (20 atoms, 18 k-points, spin-polarised): 46 s on 4 vCPUs (Intel Xeon).", "r²SCAN+rVV10 single point, 10 runs: from 19 s (20 atoms, 64 k-points, light settings) to 52 s (40 atoms, 32 k-points, spin-polarised, light settings) on 16 vCPUs (Intel Xeon), summing to 4.8 min.", "r²SCAN+rVV10 relaxation, 2 runs (20 atoms): 46 s (64 k-points, 7 steps) and 1.8 min (180 k-points, 5 steps) on 16 vCPUs (Intel Xeon).", "r²SCAN+rVV10 single point with band energies (20 atoms, 100 k-points, bands at 102 k-points): 62 s on 16 vCPUs (Intel Xeon).", "r²SCAN+rVV10 single point with density of states (20 atoms, 75 k-points, 600-point k-mesh for the density of states): 24 s on 16 vCPUs (Intel Xeon).", "r²SCAN+rVV10+SOC single point with density of states (20 atoms, 75 k-points, 600-point k-mesh for the density of states): 2.3 min on 16 vCPUs (Intel Xeon).", "Together these used 3.0 vCPU-hours."]}}